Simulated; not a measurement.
{"formula": "Tl3Y2PuTe6", "space_group": "C2/m", "property": "refractive index and optical absorption", "method": {"name": "r²SCAN+rVV10 by independent particles, moved to HSE06's gap, without excitons, local fields, phonons or spin–orbit coupling", "program": "dft", "known_error": "We have no test on magnets, and in our tests on 54 other crystals with direct gaps over 1.2 eV, it missed the refractive index measured below the gap by 3% on average."}, "notes": ["Spin–orbit coupling, which is left out, splits a partly filled f shell, and may change the gap and this spectrum markedly.", "The onsets share the error of HSE06's gap. We have no test on such magnets, and in our tests on four magnetic dioxides of actinides HSE06 missed the measured gap by 0.3 eV on average.", "The remaining notes are on the crystal's structure and ground state.", "A partly filled 5f shell has several states in r²SCAN, and a calculation can end in one that is up to 0.1 eV per atom above the lowest, with another gap and another ranking of the magnetic orders.", "r²SCAN+rVV10 can choose the wrong magnetic order, or give one to a crystal that really has none."], "caution": "Some of these results are doubtful; see the notes after them.", "values": {"refractive_index_at_long_wavelengths": 2.92, "electronic_permittivity": 8.52, "refractive_index_at_589_nm": 3.21, "refractive_index_at_589_nm_by_polarisation": {"at 37° from c": 3.18, "along b": 3.21, "at 20° from a": 3.25}, "birefringence_at_long_wavelengths": 0.025, "birefringence_at_589_nm": 0.072, "abbe_number": null, "onset_of_direct_absorption_at_1_per_μm_eV": 1.48, "onset_above_band_gap_eV": 0.28, "onset_of_direct_absorption_at_10_per_μm_eV": 2.92, "direct_absorption_at_589_nm_per_μm": 3.5, "efficiency_of_an_ideal_solar_cell_0.5_μm_thick_by_direct_absorption_percent": 24.7}, "structure": {"cell": {"a": 7.693, "b": 13.397, "c": 8.458, "beta": 107.83}, "sites": [["Tl", "2a", 0, 0, 0], ["Tl", "4g", 0, 0.3352, 0], ["Y", "4h", 0, 0.1669, 0.5], ["Pu", "2d", 0, 0.5, 0.5], ["Te", "4i", 0.2339, 0, 0.7161], ["Te", "8j", 0.2414, 0.3306, 0.7172]], "relaxed_in": "r²SCAN+rVV10", "starting_structure": "a calculated one from the Alexandria database"}, "ground_state": {"method": "r²SCAN+rVV10", "program": "dft", "energy_above_hull_meV_per_atom": 0, "magnetic_order": "antiferromagnetic"}, "notes_on_the_results": {"notes": ["Every transition is moved up by 0.72 eV, which makes the least direct gap 1.37 eV, as in HSE06. The band gap in HSE06 is 1.19 eV, and without phonons nothing is absorbed between the two.", "The transition across r²SCAN+rVV10's least direct gap is forbidden or nearly so: its Kane energy 2|p|²/m is under 0.01 eV. The first transition at that point whose mean Kane energy is 1 eV or more lies 1.59 eV higher.", "The polarisations' onsets lie close together: their spread, from where one reaches 1 per μm to where all do, is 0.06 eV.", "Up to 8 eV, the mean ε₂, smoothed by 0.1 eV, has peaks of 1.1 at 1.7 eV and 18 at 4.7 eV.", "Light of 589 nm lies above the direct gap, so the index there is the real part of a complex one, which we haven't tested and which can change fast with the wavelength. The mean index rises by 0.3097 from 656 to 486 nm, for an Abbe number of 7.1, which doesn't count, since the crystal absorbs at or near those wavelengths.", "Sunlight (AM1.5G) offers 40.3 mA/cm² above the band gap of 1.19 eV, of which a film 500 nm thick on a mirror, with no reflection at its front, absorbs 30.1 by direct transitions. With only the radiative loss of a perfect absorber with that gap, a film's efficiency would be 24.7%. That is as uncertain as the absorption near the edge.", "The shift exceeds the gap that it corrects, so the strength of the absorption near the edge is uncertain. Where that absorption is strong, the index is uncertain too, even at long wavelengths. In a magnet one shift for all transitions is crude, and those within an ion's own shell, which colour many such crystals, are missing. With Tl and Pu, spin–orbit coupling could lower the edge by anything from almost nothing to about 1.2 eV, and no value from this spectrum is corrected for that. If p, d or f levels of Tl, Pu and Te form a band edge, spin–orbit coupling mixes them, which can brighten a weak or forbidden transition, though not one that parity forbids. r²SCAN+rVV10 misplaces the f levels of Pu, so the transitions from or to them are unreliable.", "The remaining notes are on the crystal's structure and ground state.", "The ground state's moments on plutonium are the spins alone, without the orbital moments that spin–orbit coupling brings. The real moments on plutonium, and their order, may be quite different, or they may vanish.", "The ground state's band edges weren't searched for again with spin–orbit coupling, so its gap with that may be too wide.", "In r²SCAN+rVV10, a gap as narrow as this crystal's is often half the real one, or less."]}, "run_times": {"this_property": ["HSE06 single point with band energies, 2 runs (24 atoms, 12 k-points, bands at 6 k-points, spin-polarised): 12 to 97 min each on 32 vCPUs.", "PBEsol+U single point, 2 runs (24 atoms, 4 k-points, spin-polarised): 80 to 99 s each on 4 vCPUs (Intel Xeon).", "PBEsol+U search for the lowest filling of the orbitals (24 atoms, 4 k-points, spin-polarised, light settings): 21 min on 4 vCPUs (Intel Xeon).", "r²SCAN+rVV10 single point with independent-particle optics, 2 runs (24 atoms, 60 k-points, spin-polarised): 7.3 min (1 k-point for the optics, 84 empty bands) and 2.9 h (185 empty bands, k·p interpolation between the k-points) on 16 vCPUs (Intel Xeon).", "Together these used 109 vCPU-hours."]}}